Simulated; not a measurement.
{"material": "amorphous Si₂Y₂O₇ on InGaAs₂", "family": "amorphous insulators on silicon, germanium and other cubic channels", "design": {"channel": "InGaAs2", "host": "Y", "guest": "Si", "share": 0.5, "nitrogen": 0}, "what": "one periodic stack of amorphous Si₂Y₂O₇ and InGaAs₂(001), with two interfaces", "formula": "Ga24In24Y26As40O103Si26", "method": "A stack is periodic, with two abrupt interfaces on InGaAs₂(001), and has no native oxide, interlayer, hydrogen or fixed charge. Both of the channel's faces end in Ga and In. The insulator has just enough extra anions to take the electrons of the faces' cut bonds. The channel is an unstrained, ordered cell of eight atoms, and not a random alloy. The insulator was melted and quenched between the faces by the learned potential PET-MAD, with every mass set to 25 u, under restraints that keep the channel whole, its back bonds free of anions, the anions apart and the film unpolarised. Then r²SCAN relaxed it for up to about eight steps at one k-point, with the channel's inner planes held, and lined up the two sides by the potentials at their atoms. The insulator's edges are medians over 6 cells of the glass alone, which PET-MAD quenched and r²SCAN relaxed. They are from PBE0 with 1/ε∞ of exact exchange, in one snapshot of PET-MAD's zero-point and 300 K vibrations. The channel's edges are HSE06's at r²SCAN's lattice, with the valence edge raised as spin–orbit coupling raises r²SCAN's. The code is our DFT code, but for the channel's lattice and spin–orbit shift and the glass's ε∞, which are VASP's.", "check_against_measurements": {"summary": "This method failed its check, against internal photoemission from one group on 12 channels and photoemission from seven groups on silicon. Between channels, a change in the insulator's conduction edge over the channel's valence edge was 0.68 eV off (root mean square), where 0.5 was allowed and predicting no change gives 0.70. A change of insulator was 0.69 eV off for electrons, against 0.64, and 0.87 for holes, against 0.92. Without silica, both were about twice as far off as predicting no change. Against internal photoemission, the conduction edges of insulators other than silica lay 0.5 eV too low on silicon, on average, and 0.5 eV too high on germanium. Barriers for holes were 0.7 eV too high on average, and Al₂O₃'s and HfO₂'s on silicon 0.9 to 2.3 eV too high. Nine of the alloy channels weren't compared, SiGe among them. The channel's gap, which the barrier for electrons subtracts, is unchecked, as are the density, the permittivity and the bonds.", "properties": {}}, "caveats": ["The potential feels no long-range field, and it sets where the ions near the interface end up, and so the interface's dipole. Melting eight pairs again in r²SCAN moved their mean barriers by up to 0.7 eV, and the standard errors leave that out.", "A stack has a gap if r²SCAN gives it over 0.3 eV at its one k-point. The others are averaged in, and the mean is unsound if they are the majority.", "By our own rule, a cell is partly crystallised if its cations' strongest Bragg peak is over half a perfect crystal's. Glassy ones have 0.15 to 0.4 of it, and some lie between.", "The hybrid's gaps of these glasses can miss those of real films by about 2 eV either way. Silica's is 9.9 eV against a measured 8.9 (Afanas'ev and Stesmans, 2000)."], "this_stack": {"electron_barrier_ev": 3.103, "hole_barrier_ev": 3.67, "r2scan_gap_at_one_k_point_ev": 1.411}, "mean_of_all_stacks": {"electron_barrier_ev": 3.57, "hole_barrier_ev": 3.207, "percent_with_a_gap": 100.0}, "partly_crystallised": false, "strongest_bragg_peak_of_the_cations": 0.158, "mean_atom_of_the_channel_faces": {"bonds_to_insulator_anions": 2.312, "bonds_to_insulator_cations": 0.188, "bonds_along_the_face": 0.0, "share_with_under_four_bonds": 0.0}, "largest_force_left_ev_angstrom": 0.088, "quench_ps": 13.8, "structure_from_learned_potential": {"lattice_angstrom": [[11.782, 0.0, 0.0], [0.0, 11.782, 0.0], [0.0, 0.0, 32.735]], "sites_fractional": [["Ga", 0.0109, 0.0524, 0.4547], ["In", 0.2801, 0.2515, 0.4744], ["Ga", 0.0394, 0.5252, 0.44], ["In", 0.2531, 0.766, 0.4435], ["Ga", 0.4789, 0.998, 0.4603], ["In", 0.7599, 0.2847, 0.4449], ["Ga", 0.5166, 0.5115, 0.4428], ["In", 0.7244, 0.7329, 0.4518], ["As", 0.1377, 0.3663, 0.4093], ["As", 0.3873, 0.1368, 0.4126], ["As", 0.1094, 0.8974, 0.4074], ["As", 0.388, 0.6334, 0.4035], ["As", 0.6279, 0.3947, 0.3963], ["As", 0.8881, 0.143, 0.403], ["As", 0.6081, 0.8806, 0.4096], ["As", 0.8903, 0.6394, 0.4068], ["Ga", 0.0087, 0.2593, 0.3599], ["In", 0.2565, 0.0097, 0.3629], ["Ga", 0.0057, 0.7623, 0.3609], ["In", 0.2517, 0.5006, 0.3603], ["Ga", 0.5039, 0.2527, 0.3617], ["In", 0.7512, 0.003, 0.3624], ["Ga", 0.5048, 0.757, 0.3598], ["In", 0.7681, 0.5174, 0.3566], ["As", 0.1151, 0.125, 0.3149], ["As", 0.385, 0.375, 0.3149], ["As", 0.1151, 0.625, 0.3149], ["As", 0.385, 0.875, 0.3149], ["As", 0.6151, 0.125, 0.3149], ["As", 0.885, 0.375, 0.3149], ["As", 0.6151, 0.625, 0.3149], ["As", 0.885, 0.875, 0.3149], ["Ga", 0.0, 0.0, 0.2699], ["In", 0.25, 0.25, 0.2699], ["Ga", 0.0, 0.5, 0.2699], ["In", 0.25, 0.75, 0.2699], ["Ga", 0.5, 0.0, 0.2699], ["In", 0.75, 0.25, 0.2699], ["Ga", 0.5, 0.5, 0.2699], ["In", 0.75, 0.75, 0.2699], ["As", 0.1151, 0.375, 0.2249], ["As", 0.385, 0.125, 0.2249], ["As", 0.1151, 0.875, 0.2249], ["As", 0.385, 0.625, 0.2249], ["As", 0.6151, 0.375, 0.2249], ["As", 0.885, 0.125, 0.2249], ["As", 0.6151, 0.875, 0.2249], ["As", 0.885, 0.625, 0.2249], ["Ga", 0.0, 0.25, 0.18], ["In", 0.25, 0.0, 0.18], ["Ga", 0.0, 0.75, 0.18], ["In", 0.25, 0.5, 0.18], ["Ga", 0.5, 0.25, 0.18], ["In", 0.75, 0.0, 0.18], ["Ga", 0.5, 0.75, 0.18], ["In", 0.75, 0.5, 0.18], ["As", 0.1151, 0.125, 0.135], ["As", 0.385, 0.375, 0.135], ["As", 0.1151, 0.625, 0.135], ["As", 0.385, 0.875, 0.135], ["As", 0.6151, 0.125, 0.135], ["As", 0.885, 0.375, 0.135], ["As", 0.6151, 0.625, 0.135], ["As", 0.885, 0.875, 0.135], ["Ga", 0.9937, 0.0054, 0.0916], ["In", 0.2506, 0.2487, 0.0869], ["Ga", 0.0028, 0.4993, 0.0887], ["In", 0.2411, 0.7575, 0.0929], ["Ga", 0.4998, 0.0066, 0.0883], ["In", 0.7526, 0.2446, 0.0886], ["Ga", 0.5042, 0.4987, 0.0919], ["In", 0.7515, 0.744, 0.0877], ["As", 0.1069, 0.3698, 0.0404], ["As", 0.3924, 0.1371, 0.0383], ["As", 0.1143, 0.8881, 0.0481], ["As", 0.3714, 0.6187, 0.0544], ["As", 0.6265, 0.3847, 0.0441], ["As", 0.8751, 0.1072, 0.0433], ["As", 0.6077, 0.8699, 0.0453], ["As", 0.8957, 0.6212, 0.04], ["Ga", 0.9884, 0.229, 0.9973], ["In", 0.2641, 0.9863, 0.0007], ["Ga", 0.0, 0.7779, 0.0013], ["In", 0.2536, 0.4993, 0.0026], ["Ga", 0.4984, 0.2989, 0.9942], ["In", 0.7489, 0.9667, 0.9934], ["Ga", 0.4579, 0.7567, 0.0101], ["In", 0.7972, 0.4578, 0.9963], ["O", 0.4593, 0.3185, 0.7121], ["Si", 0.0982, 0.1623, 0.8432], ["Y", 0.2766, 0.8515, 0.7544], ["O", 0.1349, 0.9311, 0.5263], ["O", 0.0038, 0.2578, 0.8318], ["O", 0.604, 0.3951, 0.5255], ["Y", 0.9851, 0.4599, 0.838], ["Si", 0.6899, 0.4222, 0.8265], ["O", 0.9303, 0.7084, 0.726], ["O", 0.592, 0.949, 0.9525], ["O", 0.2037, 0.9039, 0.6299], ["O", 0.3971, 0.8893, 0.8976], ["O", 0.3392, 0.5408, 0.8108], ["Y", 0.985, 0.296, 0.6298], ["O", 0.3465, 0.1318, 0.6738], ["Si", 0.2375, 0.6226, 0.8294], ["Y", 0.7837, 0.8613, 0.6964], ["Y", 0.0147, 0.3022, 0.5181], ["Y", 0.4273, 0.4237, 0.767], ["O", 0.0684, 0.7581, 0.6591], ["O", 0.0083, 0.5544, 0.6752], ["O", 0.6738, 0.1007, 0.8846], ["O", 0.1272, 0.303, 0.684], ["O", 0.9982, 0.9393, 0.6127], ["Y", 0.3801, 0.8268, 0.6441], ["Si", 0.7689, 0.547, 0.902], ["O", 0.4229, 0.4364, 0.9758], ["Y", 0.5986, 0.7925, 0.9197], ["Y", 0.6241, 0.6268, 0.5403], ["O", 0.3216, 0.0732, 0.7546], ["O", 0.3015, 0.5998, 0.9511], ["O", 0.6257, 0.8179, 0.6663], ["O", 0.4501, 0.5806, 0.7346], ["O", 0.6553, 0.7625, 0.5917], ["Y", 0.7346, 0.0892, 0.5135], ["O", 0.0584, 0.0362, 0.828], ["O", 0.0326, 0.3692, 0.7573], ["Si", 0.1817, 0.1093, 0.9333], ["O", 0.8476, 0.9974, 0.5608], ["O", 0.0912, 0.911, 0.7551], ["O", 0.2133, 0.3286, 0.5286], ["Y", 0.4852, 0.1004, 0.5651], ["Y", 0.7414, 0.3476, 0.5706], ["O", 0.8394, 0.7103, 0.6564], ["O", 0.2182, 0.1764, 0.8197], ["O", 0.9316, 0.3565, 0.5714], ["O", 0.1365, 0.639, 0.4663], ["O", 0.7614, 0.9483, 0.6308], ["Y", 0.4869, 0.6083, 0.8445], ["O", 0.124, 0.1567, 0.8915], ["O", 0.6156, 0.2187, 0.4747], ["O", 0.0217, 0.6925, 0.5361], ["Y", 0.9116, 0.7561, 0.9162], ["O", 0.5271, 0.9465, 0.6101], ["O", 0.1917, 0.4035, 0.61], ["Y", 0.2466, 0.7828, 0.9256], ["Y", 0.1809, 0.5811, 0.6394], ["O", 0.637, 0.2574, 0.7625], ["O", 0.7637, 0.0932, 0.8019], ["Si", 0.3155, 0.6617, 0.5537], ["Y", 0.0091, 0.7534, 0.7881], ["O", 0.5738, 0.4671, 0.8049], ["Y", 0.8998, 0.5025, 0.737], ["O", 0.1136, 0.2105, 0.583], ["O", 0.1893, 0.7092, 0.7929], ["Si", 0.4442, 0.8901, 0.8494], ["Si", 0.4347, 0.5561, 0.9479], ["O", 0.2129, 0.5734, 0.5403], ["O", 0.722, 0.8987, 0.7565], ["O", 0.2959, 0.7143, 0.6941], ["O", 0.5126, 0.6636, 0.9665], ["O", 0.3719, 0.8665, 0.8089], ["O", 0.7342, 0.4913, 0.6943], ["O", 0.806, 0.3526, 0.636], ["O", 0.8961, 0.9788, 0.482], ["O", 0.1771, 0.9705, 0.9412], ["Si", 0.7566, 0.3579, 0.6814], ["O", 0.5578, 0.0089, 0.5083], ["Si", 0.529, 0.3092, 0.4981], ["O", 0.422, 0.2414, 0.7982], ["O", 0.0583, 0.1528, 0.7413], ["O", 0.6129, 0.6034, 0.4715], ["O", 0.4774, 0.6495, 0.6563], ["O", 0.1112, 0.1668, 0.9711], ["Si", 0.9653, 0.9536, 0.8479], ["O", 0.8569, 0.3196, 0.7133], ["O", 0.8854, 0.9032, 0.8101], ["O", 0.1266, 0.0111, 0.6862], ["Si", 0.1134, 0.2799, 0.7324], ["O", 0.2908, 0.7711, 0.5227], ["O", 0.7401, 0.6683, 0.922], ["O", 0.0275, 0.4866, 0.4978], ["O", 0.4932, 0.0212, 0.8487], ["O", 0.5632, 0.2272, 0.9506], ["O", 0.3336, 0.2374, 0.5966], ["O", 0.1021, 0.1578, 0.4812], ["O", 0.0714, 0.7363, 0.9527], ["O", 0.8718, 0.3083, 0.9719], ["Si", 0.6395, 0.8726, 0.6205], ["O", 0.3882, 0.9242, 0.7037], ["O", 0.7688, 0.7533, 0.5116], ["Y", 0.4834, 0.0651, 0.9188], ["Si", 0.2706, 0.9082, 0.5193], ["Y", 0.6667, 0.6223, 0.6444], ["Si", 0.8067, 0.9808, 0.779], ["Si", 0.0778, 0.904, 0.6556], ["O", 0.6857, 0.5238, 0.5901], ["O", 0.317, 0.1349, 0.936], ["Y", 0.314, 0.3071, 0.6635], ["O", 0.3462, 0.8355, 0.9823], ["O", 0.9445, 0.5862, 0.7938], ["O", 0.703, 0.5324, 0.8582], ["O", 0.246, 0.2863, 0.7512], ["O", 0.9031, 0.1328, 0.6269], ["Y", 0.5942, 0.1608, 0.82], ["O", 0.7329, 0.448, 0.934], ["Si", 0.9604, 0.6847, 0.6776], ["O", 0.1356, 0.5468, 0.8467], ["O", 0.6533, 0.2665, 0.6825], ["O", 0.327, 0.9879, 0.5545], ["O", 0.5263, 0.1034, 0.7207], ["Si", 0.5693, 0.2364, 0.7203], ["Y", 0.1605, 0.0292, 0.5835], ["O", 0.8358, 0.255, 0.5023], ["O", 0.4299, 0.225, 0.5169], ["Si", 0.3045, 0.1887, 0.7823], ["O", 0.8727, 0.8417, 0.9762], ["O", 0.9584, 0.9219, 0.6884], ["O", 0.4858, 0.5392, 0.9034], ["O", 0.6715, 0.3097, 0.855], ["O", 0.8972, 0.0372, 0.746], ["O", 0.4463, 0.3885, 0.4681], ["Si", 0.7744, 0.0174, 0.9018], ["O", 0.6562, 0.173, 0.5652], ["O", 0.904, 0.5534, 0.8917], ["Si", 0.3911, 0.6094, 0.6923], ["O", 0.3031, 0.6905, 0.866], ["Si", 0.3967, 0.06, 0.7104], ["O", 0.3294, 0.9289, 0.4743], ["Si", 0.0982, 0.6016, 0.5138], ["Y", 0.8809, 0.2305, 0.7726], ["Y", 0.9233, 0.8462, 0.5272], ["O", 0.2878, 0.6937, 0.6014], ["Si", 0.0319, 0.0086, 0.7248], ["O", 0.4428, 0.6247, 0.5471], ["Si", 0.2231, 0.301, 0.5772], ["O", 0.8077, 0.4025, 0.8002], ["Y", 0.7272, 0.2564, 0.924], ["O", 0.3127, 0.5004, 0.6761], ["O", 0.7613, 0.8813, 0.9001], ["Si", 0.8726, 0.0124, 0.6089], ["O", 0.0119, 0.8334, 0.8645], ["O", 0.7979, 0.0799, 0.9457], ["O", 0.542, 0.787, 0.8542], ["O", 0.8941, 0.037, 0.8772]]}, "structure_after_r2scan": {"lattice_angstrom": [[11.782, 0.0, 0.0], [0.0, 11.782, 0.0], [0.0, 0.0, 32.735]], "sites_fractional": [["Ga", 0.0097, 0.0448, 0.453], ["In", 0.2722, 0.2414, 0.4725], ["Ga", 0.0365, 0.5166, 0.4379], ["In", 0.253, 0.7583, 0.4451], ["Ga", 0.4801, 0.9931, 0.4605], ["In", 0.7535, 0.2741, 0.4448], ["Ga", 0.5145, 0.5014, 0.4444], ["In", 0.7237, 0.725, 0.4511], ["As", 0.1373, 0.3601, 0.408], ["As", 0.3865, 0.1308, 0.4122], ["As", 0.11, 0.8902, 0.408], ["As", 0.3893, 0.6291, 0.4048], ["As", 0.6262, 0.3894, 0.3965], ["As", 0.8867, 0.1395, 0.4021], ["As", 0.6074, 0.8758, 0.4098], ["As", 0.8904, 0.636, 0.4062], ["Ga", 0.0071, 0.2576, 0.3594], ["In", 0.2549, 0.0066, 0.3631], ["Ga", 0.0056, 0.7601, 0.3606], ["In", 0.2516, 0.4999, 0.3607], ["Ga", 0.5016, 0.2493, 0.3618], ["In", 0.7489, 0.9998, 0.3627], ["Ga", 0.5033, 0.7542, 0.3601], ["In", 0.7654, 0.5146, 0.357], ["As", 0.1151, 0.125, 0.3149], ["As", 0.385, 0.375, 0.3149], ["As", 0.1151, 0.625, 0.3149], ["As", 0.385, 0.875, 0.3149], ["As", 0.6151, 0.125, 0.3149], ["As", 0.885, 0.375, 0.3149], ["As", 0.6151, 0.625, 0.3149], ["As", 0.885, 0.875, 0.3149], ["Ga", 0.0, 0.0, 0.2699], ["In", 0.25, 0.25, 0.2699], ["Ga", 0.0, 0.5, 0.2699], ["In", 0.25, 0.75, 0.2699], ["Ga", 0.5, 0.0, 0.2699], ["In", 0.75, 0.25, 0.2699], ["Ga", 0.5, 0.5, 0.2699], ["In", 0.75, 0.75, 0.2699], ["As", 0.1151, 0.375, 0.2249], ["As", 0.385, 0.125, 0.2249], ["As", 0.1151, 0.875, 0.2249], ["As", 0.385, 0.625, 0.2249], ["As", 0.6151, 0.375, 0.2249], ["As", 0.885, 0.125, 0.2249], ["As", 0.6151, 0.875, 0.2249], ["As", 0.885, 0.625, 0.2249], ["Ga", 0.0, 0.25, 0.18], ["In", 0.25, 0.0, 0.18], ["Ga", 0.0, 0.75, 0.18], ["In", 0.25, 0.5, 0.18], ["Ga", 0.5, 0.25, 0.18], ["In", 0.75, 0.0, 0.18], ["Ga", 0.5, 0.75, 0.18], ["In", 0.75, 0.5, 0.18], ["As", 0.1151, 0.125, 0.135], ["As", 0.385, 0.375, 0.135], ["As", 0.1151, 0.625, 0.135], ["As", 0.385, 0.875, 0.135], ["As", 0.6151, 0.125, 0.135], ["As", 0.885, 0.375, 0.135], ["As", 0.6151, 0.625, 0.135], ["As", 0.885, 0.875, 0.135], ["Ga", 0.9957, 0.0025, 0.0909], ["In", 0.25, 0.2485, 0.0871], ["Ga", 0.0038, 0.4952, 0.0882], ["In", 0.2405, 0.7577, 0.0924], ["Ga", 0.5002, 0.0058, 0.0889], ["In", 0.7521, 0.2438, 0.0884], ["Ga", 0.5044, 0.4978, 0.0912], ["In", 0.7524, 0.7415, 0.0875], ["As", 0.1034, 0.3613, 0.0385], ["As", 0.3928, 0.1347, 0.0395], ["As", 0.1154, 0.8867, 0.0457], ["As", 0.368, 0.6144, 0.0539], ["As", 0.6246, 0.3809, 0.0426], ["As", 0.8682, 0.098, 0.0439], ["As", 0.6014, 0.864, 0.0458], ["As", 0.8924, 0.6128, 0.0396], ["Ga", 0.9801, 0.2123, 0.9965], ["In", 0.2667, 0.9864, 0.9984], ["Ga", 0.9991, 0.7675, 0.0017], ["In", 0.2523, 0.4926, 0.0021], ["Ga", 0.4955, 0.288, 0.9939], ["In", 0.7442, 0.9498, 0.9932], ["Ga", 0.4515, 0.7538, 0.0089], ["In", 0.7958, 0.4444, 0.9947], ["O", 0.4476, 0.2947, 0.7112], ["Si", 0.0898, 0.1403, 0.8419], ["Y", 0.2602, 0.8373, 0.7527], ["O", 0.1385, 0.9303, 0.5276], ["O", 0.9928, 0.2321, 0.8298], ["O", 0.601, 0.3759, 0.5216], ["Y", 0.9751, 0.4344, 0.8364], ["Si", 0.6802, 0.4017, 0.8262], ["O", 0.9243, 0.6919, 0.7258], ["O", 0.5828, 0.9251, 0.9504], ["O", 0.2026, 0.8864, 0.6298], ["O", 0.3867, 0.8704, 0.8954], ["O", 0.3285, 0.5186, 0.8089], ["Y", 0.9741, 0.2837, 0.6281], ["O", 0.334, 0.1075, 0.6714], ["Si", 0.2271, 0.602, 0.8267], ["Y", 0.7809, 0.8421, 0.6975], ["Y", 0.0087, 0.2918, 0.5175], ["Y", 0.4199, 0.4044, 0.7656], ["O", 0.0631, 0.7406, 0.6591], ["O", 0.0044, 0.5361, 0.6753], ["O", 0.665, 0.0797, 0.8843], ["O", 0.1143, 0.2781, 0.6817], ["O", 0.0016, 0.9301, 0.6135], ["Y", 0.3782, 0.8074, 0.642], ["Si", 0.7641, 0.526, 0.9008], ["O", 0.4234, 0.4282, 0.9737], ["Y", 0.5925, 0.7685, 0.9169], ["Y", 0.6232, 0.6254, 0.5395], ["O", 0.3137, 0.0518, 0.7523], ["O", 0.3013, 0.5923, 0.9503], ["O", 0.625, 0.8001, 0.6664], ["O", 0.4427, 0.5616, 0.7335], ["O", 0.6533, 0.7511, 0.5914], ["Y", 0.7352, 0.0748, 0.5136], ["O", 0.0527, 0.0113, 0.8299], ["O", 0.0198, 0.3423, 0.7551], ["Si", 0.1634, 0.0803, 0.9313], ["O", 0.8463, 0.9833, 0.5618], ["O", 0.0726, 0.8854, 0.7591], ["O", 0.2085, 0.3162, 0.5279], ["Y", 0.4859, 0.0841, 0.5645], ["Y", 0.7354, 0.3368, 0.5676], ["O", 0.836, 0.6909, 0.6561], ["O", 0.2067, 0.1539, 0.8163], ["O", 0.9242, 0.3498, 0.5701], ["O", 0.1339, 0.6287, 0.464], ["O", 0.7627, 0.931, 0.6317], ["Y", 0.4749, 0.5951, 0.8415], ["O", 0.1255, 0.145, 0.8896], ["O", 0.6096, 0.199, 0.4716], ["O", 0.023, 0.6837, 0.5339], ["Y", 0.9067, 0.7372, 0.9177], ["O", 0.5272, 0.933, 0.6113], ["O", 0.1878, 0.386, 0.6095], ["Y", 0.2363, 0.7698, 0.9239], ["Y", 0.18, 0.5675, 0.6401], ["O", 0.6281, 0.2313, 0.7603], ["O", 0.7503, 0.0699, 0.8015], ["Si", 0.311, 0.6487, 0.5512], ["Y", 0.998, 0.727, 0.7904], ["O", 0.5642, 0.4465, 0.8044], ["Y", 0.8917, 0.4791, 0.7349], ["O", 0.0987, 0.1985, 0.5803], ["O", 0.1802, 0.6875, 0.7898], ["Si", 0.4327, 0.8735, 0.8473], ["Si", 0.4351, 0.5507, 0.948], ["O", 0.2116, 0.5587, 0.5369], ["O", 0.712, 0.8715, 0.7573], ["O", 0.2879, 0.687, 0.6886], ["O", 0.5118, 0.6559, 0.9682], ["O", 0.3581, 0.851, 0.8072], ["O", 0.7244, 0.4712, 0.6932], ["O", 0.7937, 0.3371, 0.634], ["O", 0.8968, 0.9736, 0.4821], ["O", 0.1509, 0.9432, 0.9332], ["Si", 0.7446, 0.3382, 0.6794], ["O", 0.559, 0.9952, 0.5087], ["Si", 0.5234, 0.2903, 0.4953], ["O", 0.411, 0.2213, 0.7958], ["O", 0.0453, 0.1262, 0.7385], ["O", 0.6134, 0.5952, 0.4715], ["O", 0.4763, 0.6289, 0.6551], ["O", 0.0947, 0.1391, 0.9691], ["Si", 0.9566, 0.9305, 0.8488], ["O", 0.844, 0.2973, 0.7114], ["O", 0.8739, 0.8814, 0.8117], ["O", 0.1353, 0.9676, 0.6933], ["Si", 0.1001, 0.2537, 0.73], ["O", 0.2819, 0.7591, 0.5206], ["O", 0.7376, 0.6479, 0.9208], ["O", 0.0239, 0.4763, 0.4958], ["O", 0.4811, 0.0049, 0.8477], ["O", 0.5515, 0.2087, 0.9499], ["O", 0.3144, 0.2065, 0.595], ["O", 0.0994, 0.153, 0.4784], ["O", 0.0657, 0.7148, 0.9537], ["O", 0.8661, 0.2934, 0.9702], ["Si", 0.6396, 0.8591, 0.6213], ["O", 0.3813, 0.9, 0.7024], ["O", 0.769, 0.7484, 0.5108], ["Y", 0.475, 0.0411, 0.919], ["Si", 0.2716, 0.8983, 0.52], ["Y", 0.6644, 0.6048, 0.6428], ["Si", 0.7945, 0.9556, 0.7801], ["Si", 0.0782, 0.8849, 0.6559], ["O", 0.68, 0.5129, 0.5872], ["O", 0.3011, 0.0944, 0.9417], ["Y", 0.3014, 0.2846, 0.6629], ["O", 0.3405, 0.8314, 0.9801], ["O", 0.9319, 0.5592, 0.7918], ["O", 0.6985, 0.5125, 0.8568], ["O", 0.2333, 0.2614, 0.7479], ["O", 0.8972, 0.1194, 0.6281], ["Y", 0.5835, 0.1416, 0.8197], ["O", 0.7249, 0.4286, 0.9329], ["Si", 0.956, 0.6661, 0.6779], ["O", 0.1227, 0.528, 0.8432], ["O", 0.6404, 0.2478, 0.68], ["O", 0.3334, 0.9646, 0.5575], ["O", 0.5168, 0.0806, 0.7168], ["Si", 0.5587, 0.2136, 0.7182], ["Y", 0.1715, 0.0225, 0.5861], ["O", 0.8296, 0.2439, 0.5022], ["O", 0.4255, 0.2069, 0.5152], ["Si", 0.2944, 0.1675, 0.7796], ["O", 0.8704, 0.8291, 0.9763], ["O", 0.9538, 0.9117, 0.6867], ["O", 0.4888, 0.5471, 0.903], ["O", 0.659, 0.2899, 0.8548], ["O", 0.885, 0.0099, 0.7466], ["O", 0.4414, 0.3731, 0.4661], ["Si", 0.7661, 0.9979, 0.9019], ["O", 0.6541, 0.1603, 0.5642], ["O", 0.899, 0.5275, 0.8907], ["Si", 0.3882, 0.5867, 0.6902], ["O", 0.2924, 0.6704, 0.863], ["Si", 0.387, 0.0361, 0.7078], ["O", 0.3323, 0.9226, 0.4756], ["Si", 0.0963, 0.5903, 0.5114], ["Y", 0.8648, 0.2069, 0.7706], ["Y", 0.9249, 0.8384, 0.5262], ["O", 0.2835, 0.6768, 0.5991], ["Si", 0.023, 0.9812, 0.7263], ["O", 0.4398, 0.6175, 0.544], ["Si", 0.2121, 0.2845, 0.576], ["O", 0.796, 0.3763, 0.7995], ["Y", 0.7165, 0.2375, 0.924], ["O", 0.3122, 0.4761, 0.6741], ["O", 0.755, 0.8616, 0.9004], ["Si", 0.8732, 0.9977, 0.6099], ["O", 0.0022, 0.8084, 0.8642], ["O", 0.7877, 0.0625, 0.9456], ["O", 0.5323, 0.7723, 0.851], ["O", 0.887, 0.0165, 0.8777]]}, "definitions": "The barrier for holes is the channel's valence edge less the insulator's, and that for electrons is the insulator's conduction edge less the channel's. By our own rule, the glass's valence edge passes over one filled level for every 20 anions, which in oxides usually puts it 0.2 to 0.7 eV under the highest, and with nitrogen can put it further. Its conduction edge passes over up to as many empty levels that are spread over fewer than ten atoms.", "run_times": ["r²SCAN and HSE06 on the channel's crystal in our DFT code (8 atoms): 279 s on 16 vCPUs (AMD EPYC).", "melt, quench and vibrations of the glass with PET-MAD, 6 runs (110 atoms): 1,613 to 2,934 s each on 4 vCPUs (AMD EPYC).", "r²SCAN relaxation of the glass in our DFT code, 6 runs (110 atoms): 93 to 789 s each on 16 vCPUs (AMD EPYC, Intel Xeon).", "levels of the glass in our DFT code, once with HSE06 and twice with dielectric-dependent PBE0, 6 runs (110 atoms): 239 to 396 s each on 16 vCPUs (AMD EPYC, Intel Xeon).", "melt and quench of the insulator on the channel with PET-MAD, 10 runs (243 atoms): 724 to 1,472 s each on 16 vCPUs (AMD EPYC, Intel Xeon).", "r²SCAN relaxation of the stack in our DFT code, 10 runs (243 atoms): 233 to 810 s each on 16 vCPUs (AMD EPYC, Intel Xeon)."]}